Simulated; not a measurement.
{"property": "adsorption energy", "adsorbate": "CH4", "adsorbate_name": "methane", "adsorbate_formula": "CH4", "surface": "bare CoSi₂(111), ending in a Si–Co–Si trilayer", "series": ["Adsorption of the hydrides of C, N, O and F on bare CoSi₂(111), ending in a Si–Co–Si trilayer, changing the element", "Adsorption of the fluoromethanes on bare CoSi₂(111), ending in a Si–Co–Si trilayer, changing the number of F", "Adsorption of CHx on bare CoSi₂(111), ending in a Si–Co–Si trilayer, changing the number of H", "Adsorption of compounds of C on bare CoSi₂(111), ending in a Si–Co–Si trilayer, changing the ligands", "Adsorption of the compounds MH4 on bare CoSi₂(111), ending in a Si–Co–Si trilayer, changing the central atom M", "Adsorption of CH4 on bare silicides and aluminides, changing the compound"], "definition": "The energy of the slab with one adsorbate, less those of the relaxed clean slab and the free adsorbate, so that a negative one means binding. It has no zero-point, thermal or spin–orbit term.", "method": "Plane-wave PAW DFT, with a dipole correction and Gaussian smearing of 0.2 eV, extrapolated to none. r²SCAN+rVV10 relaxed the slabs at a cutoff of 570 eV with a shifted 3×3 mesh. rev-vdW-DF2 and vdW-DF2 each relaxed the lowest structure and its references again, with no search of its own (so a looser form may be lower in it) and with the slab scaled to its own lattice, at 510 eV (570 for vdW-DF2). The free adsorbate is in a box, at Γ with 0.01 eV of smearing. The DFT code's cutoffs are the middle of a smooth edge, and its single points have its search for lower electronic states. The slab's runs have no spin.", "slab": "The slab was cut from the bulk crystal, with 3 Si–Co–Si trilayers. The lowest is held at the bulk's places. Its cell has 54 Si and 27 Co, and one adsorbate on one side, which is 0.91 per nm².", "search": "The learned potential PET-MAD with D3 and another learned potential proposed poses from 208 starts and 48 further moves. DFT took a few steps in 10 trials, and went on to relax 4. The search was for the whole molecule, and didn't look for its reactions, whose products may lie much lower. Starts were put in contact, so a barrier may lie between the gas and a structure here.", "known_errors": "This sort of face wasn't checked against measurements. On others r²SCAN+rVV10 mostly bound small adsorbates too strongly, with mean errors of 23% for atoms, radicals and CO on bare metals, 31% for other molecules there and 41% on bare conducting compounds. Against the RPA on its own structures, on Cu, Ru, Mo and TiN, r²SCAN+rVV10 bound molecules more strongly by 0.42 eV on average (44%, in 38 cases), and atoms and radicals by 0.45 eV (12%, in 17). rev-vdW-DF2 did so by 21% and 13%. In 70 random cases, two searches that were at least as thorough as this one differed by over 0.05 eV in five (by up to 1.2 eV, or about 50%), and in a sixth only one of them found a minimum with the molecule whole. So a lower structure is missed in a few per cent or more. In 25 cases, 1.3 to 2 times the area moved the energy by 0.02 eV on average (1%), and 0.19 at most. On ten metallic faces two more held layers moved CO's and O's energies by 0.06 eV on average (2%), and by 0.13 at most.", "adsorption_energy_eV": {"r²SCAN+rVV10": -0.12, "rev-vdW-DF2": -0.12, "vdW-DF2": -0.13}, "agreement": "The 3 functionals agree on the sign. They span 0.01 eV, or 8% of r²SCAN+rVV10's value.", "in_r²SCAN+rVV10": {"geometry": {"about": "A bond here is a distance within 0.4 Å of the sum of two covalent radii, or 0.3 Å with H.", "binding": "No atom of it is within bonding distance of the surface, and it has no ordinary hydrogen bond.", "pair_that_comes_nearest_to_a_bond_ang": {"adsorbate C to surface Si": 3.84}, "height_of_its_lowest_C_over_the_outermost_Si_ang": 3.43, "its_most_changed_bonds_free_and_adsorbed_ang": {"C–H": [[1.087, 1.089], [1.087, 1.089], [1.088, 1.089], [1.088, 1.088]]}, "largest_move_in_the_slab_but_for_H_ang": {"Co": 0.01}, "shortest_distance_to_its_periodic_images_ang": 9.48}, "parts_of_the_energy_eV": {"straining_the_slab": 0.0, "straining_the_adsorbate": 0.0, "joining_the_two_in_those_shapes": -0.12}, "rVV10's_term_within_the_whole_eV": -0.09, "bader_charges_e": {"net_on_the_adsorbate's_atoms": -0.02}, "dipole_of_the_free_adsorbate_debye": 0.0, "work_function_clean_and_covered_eV": [5.33, 5.29], "vibrations": {"about": "Harmonic and unscaled. The slab is fixed. Modes against the surface are rough, and those under 100 cm⁻¹ aren't listed.", "free_per_cm": [3151, 3149, 3149, 3031, 1561, 1561, 1326, 1325, 1325], "adsorbed_per_cm": [3144, 3140, 3132, 3018, 1552, 1550, 1321, 1319, 1315], "change_of_zero_point_energy_on_adsorption_eV": 0.01}, "structure": {"about": "In Å, from the slab's nearest atom, with z along the outward normal.", "cell_ang": [[11.259, 0.0, 0.0], [-5.629, 9.75, 0.0], [0.0, 0.0, 25.0]], "adsorbate": ["C -0.43 2.36 3.44", "H 0.34 1.97 2.78", "H -0.15 2.20 4.47", "H -1.37 1.86 3.23", "H -0.54 3.43 3.26"], "nearest_atoms_of_the_slab": ["Si 0.00 0.00 0.00", "Si 1.88 3.25 0.00", "Si -1.88 3.25 0.00", "Co 1.88 1.08 -0.66", "Co -1.87 1.08 -0.66", "Co 0.00 4.33 -0.66", "Si 0.01 2.16 -1.45", "Si -3.75 0.00 0.00", "Si 0.00 6.50 0.00", "Si 3.75 0.00 0.00"]}}, "as_the_other_functionals_relaxed_it": {"rev-vdW-DF2": {"lattice_longer_by_percent": 0.8, "distance_from_its_H_to_Si_ang": 3.58}, "vdW-DF2": {"lattice_longer_by_percent": 3.1, "distance_from_its_H_to_Si_ang": 3.62}}, "orbital_levels_from_the_vacuum_eV": {"about": "An empty level within 1.2 eV of the vacuum is left out.", "r²SCAN+rVV10": {"free_adsorbate": {"highest_filled": -9.78}}}, "runs_below": "They are those on the slab with its adsorbate, and any that ran out of memory. The references' had like inputs, and are left out with their warnings. The first steps were stopped after six on purpose, which the DFT code can call a failure.", "run_times": ["relaxations with a learned potential, and not DFT (86 atoms): 18 s on one shared H100.", "search for poses with the learned potential PET-MAD-S 1.6.0 and D3 (86 atoms): 792 s on 16 vCPUs (Intel Xeon).", "r²SCAN+rVV10 first steps from several poses in the DFT code, 3 runs (86 atoms): 341 to 2,460 s each on 8 vCPUs (AMD EPYC, Intel Xeon).", "r²SCAN+rVV10 relaxation, 2 runs (86 atoms): 98 to 339 s each on 8 vCPUs (AMD EPYC, Intel Xeon).", "r²SCAN+rVV10 forces at displaced structures, for vibrations, in the DFT code (86 atoms): 2,425 s on 8 vCPUs (AMD EPYC).", "r²SCAN+rVV10 single point, 4 runs (86 atoms): 229 to 935 s each on 8 vCPUs (AMD EPYC, Intel Xeon).", "rev-vdW-DF2 relaxation (86 atoms): 625 s on 8 vCPUs (AMD EPYC).", "rev-vdW-DF2 single point (86 atoms): 219 s on 8 vCPUs (Intel Xeon).", "vdW-DF2 relaxation (86 atoms): 546 s on 8 vCPUs (AMD EPYC).", "vdW-DF2 single point (86 atoms): 254 s on 8 vCPUs (Intel Xeon)."]}